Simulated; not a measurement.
{"material": "amorphous Hf₆₂Ti₂₀La₁₀Nb₈ oxide", "family": "optical oxide films and glasses", "design": {"base": "Hf", "second": "La", "second_percent": 10, "third": "Ti", "third_percent": 20, "fourth": "Nb", "fourth_percent": 8}, "nominal_atomic_percent": {"Hf": 20.74, "La": 3.34, "Nb": 2.68, "O": 66.56, "Ti": 6.69}, "method": "The learned potential PET-MAD-S 1.6 cooled 6 melts of about 100 atoms (starting temperature 4200 to 4500 K) at 92 to 99 K/ps, with its pressure corrected to DFT's, to 45% of their starting temperature, and then to 300 K in a few ps. r²SCAN+rVV10 then relaxed each glass's atoms and volume at 0 K. Springs kept the hot anions from pairing. So fast a quench leaves more disorder than a real glass has, and the composition may really crystallise or unmix. VASP then calculated the cells in r²SCAN+rVV10 at one k-point, without spin. A cell counts as relaxed if no force is over 0.15 eV/Å. A learned potential proposes how the ions follow a strain or a field, and directions in which it slides are pinned. That can leave one cell's modulus a fifth too high. The moduli are Voigt's averages, an upper bound. Neighbours are counted within 1.32 times the cation's usual distance to its three nearest anions, and their means are over the cations. The mean bond length averages each kind of bond's median. The formation energy is from the elements' crystals and molecules, whose runs had their own cutoff and k-meshes, with no correction. The electrons' responses are plain r²SCAN's. The spectrum is of independent electrons on a finer mesh, with the empty bands raised by HSE06's shift. Tauc's line is fitted where α is 30,000 to 200,000 per cm, and no gap is given where it ends well below the cells' lowest transitions. The index is at 633 nm, from ε∞ in a finite field, with that spectrum's dispersion.", "check_against_measurements": {"summary": "Against measurements on dense films and bulk glasses of oxides and oxynitrides, this method's mean error, and its root-mean-square error in a change, were: density 1% low and 5% (45 cases); Young's modulus 18% low and 21% (29 cases); index 1% high and 3% (34 cases); dielectric constant κ 3% low and 37% (76 cases); Tauc gap 13% low and 23% (31 cases, and 1 with no value). Over amorphous materials of all sorts, they were 1% high and 2% for 50 bond lengths, and 1% high and 13% for 53 coordination numbers. No formation energy or thermal conductivity was compared.", "properties": {"density": {"bar": "met", "least_change_taken_as_resolved": "12%"}, "Young's modulus": {"bar": "missed, with an error in a change of 21% (23% among films), against a bar of 11% and 64% for predicting no change", "least_change_taken_as_resolved": "26%"}, "refractive index": {"bar": "missed, with an error in a change of 4.1% among films, against a bar of 3.5% and 19% for predicting no change", "least_change_taken_as_resolved": "7%"}, "dielectric constant κ": {"bar": "missed, with an error in a change of 37% (45% among films), against a bar of 15% and 90% for predicting no change", "least_change_taken_as_resolved": "57%"}, "Tauc gap": {"bar": "missed, with an error in a change of 23%, against a bar of 9% and 39% for predicting no change", "least_change_taken_as_resolved": "26%"}, "mean bond length": {"bar": "missed, with an error in a change of 2.7% among films, against a bar of 2% and 22% for predicting no change", "least_change_taken_as_resolved": "4%"}, "mean coordination number": {"bar": "missed, with an error in a change of 13% (15% among films), against a bar of 10% and 69% for predicting no change", "least_change_taken_as_resolved": "17%"}}}, "density_g_per_cm3": {"mean": 7.64, "standard_error": 0.147, "cells": 6}, "youngs_modulus_gpa": {"mean": 128.599, "standard_error": 7.489, "cells": 6}, "refractive_index": {"mean": 2.138, "standard_error": 0.021, "cells": 4}, "static_dielectric_constant": {"mean": 19.816, "standard_error": 0.666, "cells": 4}, "tauc_gap_ev": {"mean": 4.372, "standard_error": 0.081, "cells": 4}, "mean_coordination": {"mean": 6.318, "standard_error": 0.081, "cells": 6}, "mean_bond_length_angstrom": {"mean": 2.116, "standard_error": 0.009, "cells": 6}, "formation_energy_ev_per_atom": {"mean": -3.582, "standard_error": 0.014, "cells": 6}, "reuss_lower_bound_on_youngs_modulus_gpa": 104.998, "neighbours": {"Hf": {"O": {"number": 6.44, "median_distance_angstrom": 2.107}}, "La": {"O": {"number": 7.65, "median_distance_angstrom": 2.498}}, "Nb": {"O": {"number": 6.062, "median_distance_angstrom": 1.995}}, "O": {"Hf": {"number": 2.013, "median_distance_angstrom": 2.107}, "La": {"number": 0.382, "median_distance_angstrom": 2.498}, "Nb": {"number": 0.242, "median_distance_angstrom": 1.995}, "Ti": {"number": 0.538, "median_distance_angstrom": 1.931}}, "Ti": {"O": {"number": 5.375, "median_distance_angstrom": 1.931}}}, "spectrum": {"note": "Near and below the gap it includes the defect states that so fast a quench leaves.", "photon_energy_ev": [3.4, 3.9, 4.4, 4.9, 5.4, 5.9, 6.4, 6.9, 7.4], "epsilon_2": [0.0, 0.0, 0.039, 0.423, 1.38, 2.416, 3.06, 3.532, 4.355]}, "notes_on_the_results": {"remarks": ["HSE06's highest filled and lowest empty levels at Γ, which may be a defect's, lie 4.05, 4.62, 4.67, 4.52 eV apart in the cells. It puts the six levels on each side of the gap 1.19 eV further apart, on average, than r²SCAN does.", "Tauc's line is fitted to the cells' mean r²SCAN spectrum of independent electrons, raised by that much, where α is 30,000 to 200,000 cm⁻¹. α first reaches 10,000 cm⁻¹ at 4.60 eV and 100,000 cm⁻¹ at 5.25 eV.", "The cells' own indices are 2.158, 2.154, 2.165, 2.075, and those cells' mean density is 7.562 g/cm³."]}, "run_times": ["melt and quench on the learned potential PET-MAD-S 1.6 (with VASP's single points, to correct its pressure), 6 runs (99 to 102 atoms): 7,297 to 9,188 s each on 4 vCPUs (AMD EPYC).", "r²SCAN+rVV10 relaxation in VASP, 6 runs (99 to 102 atoms): 855 to 5,421 s each on 16 vCPUs (AMD EPYC, Intel Xeon).", "r²SCAN response to a field in VASP, 4 runs (99 to 102 atoms): 3,549 to 6,876 s each on 16 vCPUs (AMD EPYC).", "r²SCAN+rVV10 force constants in VASP, 4 runs (99 to 102 atoms): 1,127 to 1,415 s each on 16 vCPUs (AMD EPYC).", "r²SCAN+rVV10 elastic constants in VASP, 6 runs (99 to 102 atoms): 1,978 to 4,944 s each on 16 vCPUs (AMD EPYC, Intel Xeon).", "HSE06 levels in VASP, 4 runs (99 to 102 atoms): 301 to 1,466 s each on 16 vCPUs (AMD EPYC).", "r²SCAN optical spectrum in VASP, 4 runs (99 to 102 atoms): 646 to 1,544 s each on 16 vCPUs (AMD EPYC, Intel Xeon).", "r²SCAN response to a field in VASP (again, by damped steps, as the Born charges had missed their sum rule) (99 atoms): 5,058 s on 16 vCPUs (AMD EPYC)."]}